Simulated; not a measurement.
{"formula": "Sc6PdIn5", "space_group": "Cmmm", "property": "electric field gradients and quadrupole couplings", "method": {"name": "r²SCAN", "program": "our DFT code", "known_error": "In our tests on 74 crystals, none a known magnet or with a U, 83 quadrupole couplings lay typically 10% from the measured ones, but small ones can be far off, and in four salts with nearly degenerate d orbitals Fe's Mössbauer splittings were mostly 1.6 to 3 times too large."}, "notes": ["The gradients are for atoms at rest. Vzz is the tensor's principal value of largest size. A coupling is the size of eQVzz/h, for the isotope's tabulated quadrupole moment Q (Stone, IAEA, INDC(NDS)-0833, 2021). A site's number counts its element's sites in the structure's order.", "Spin–orbit coupling is left out, which can move the gradients at and beside In. In our tests it moved some heavy elements' by next to nothing, and Bi's in Bi₂Se₃ by over half.", "The gradient at Pd is what is left of large parts that cancel. In our repeats of gradients over 0.3 × 10²¹ V/m² that passed our other checks, our DFT code's and VASP's sizes differed by over a quarter at 3 of 36 sites of Pd and 12 of 55 of Pt.", "The gradients are those of the magnetic state, whose order, uneven filling of the orbitals or slight distortion can give a site a gradient or an asymmetry that the structure's symmetry forbids. Where it makes a site's atoms differ, the largest is given. An NQR line leaves out the hyperfine field of that order, which would split it."], "caution": "Some of these results are doubtful; see the notes after them.", "values": {"sites": {"Sc1": {"Vzz_1e21_V_per_m2": -0.82, "asymmetry": 0.95, "isotope": "45Sc", "quadrupole_coupling_size_MHz": 4.34, "highest_NQR_line_MHz": 0.84}, "Sc2": {"Vzz_1e21_V_per_m2": 1.07, "asymmetry": 0.35, "isotope": "45Sc", "quadrupole_coupling_size_MHz": 5.69, "highest_NQR_line_MHz": 1.2}, "Pd": {"Vzz_1e21_V_per_m2": 0.78, "asymmetry": 0.16, "isotope": "105Pd", "quadrupole_coupling_size_MHz": 12.5, "highest_NQR_line_MHz": 3.73}, "In1": {"Vzz_1e21_V_per_m2": -12.7, "asymmetry": 0.1, "Vzz_axis": "along c", "isotope": "115In", "quadrupole_coupling_size_MHz": 237, "highest_NQR_line_MHz": 39.5}, "In2": {"Vzz_1e21_V_per_m2": -11.8, "asymmetry": 0.1, "Vzz_axis": "along c", "isotope": "115In", "quadrupole_coupling_size_MHz": 220, "highest_NQR_line_MHz": 36.6}, "In3": {"Vzz_1e21_V_per_m2": -11.4, "asymmetry": 0.07, "Vzz_axis": "along c", "isotope": "115In", "quadrupole_coupling_size_MHz": 213, "highest_NQR_line_MHz": 35.4}}}, "structure": {"cell": {"a": 4.528, "b": 13.628, "c": 8.36}, "sites": [["Sc", "4k", 0, 0, 0.2402], ["Sc", "8n", 0, 0.3352, 0.2433], ["Pd", "2b", 0.5, 0, 0], ["In", "2c", 0.5, 0, 0.5], ["In", "4i", 0, 0.1613, 0], ["In", "4j", 0, 0.1669, 0.5]], "relaxed_in": "r²SCAN", "starting_structure": "a calculated one from the Alexandria database"}, "ground_state": {"method": "r²SCAN", "program": "our DFT code", "energy_above_hull_meV_per_atom": 60, "magnetic_order": "antiferromagnetic", "kind_of_order_is_decided_in_this_method": false}, "notes_on_the_results": {"notes": ["By Löwdin's projections, In1's p orbital along the axis of Vzz holds 1.08 electrons, and the two across it 0.77 each on average; In2's p orbital along the axis of Vzz holds 1.00 electrons, and the two across it 0.84 each on average; In3's p orbital along the axis of Vzz holds 1.01 electrons, and the two across it 0.78 each on average. These counts move charge from anions to cations, so they compare only between sites with like neighbours, and to about 0.03 electron. In our tests such counts followed large changes of a gradient, but not always those of about 10%.", "At Sc1, Sc2 and Pd, a coarser mesh of k-points may change the gradient by up to a quarter, or by 0.04 × 10²¹ V/m² where it is small.", "Where the asymmetry is near 1, Vzz's sign and axis say little.", "The remaining notes are on the crystal's structure and ground state.", "The magnetic order is undecided, since the lowest states are too close to rank with confidence. DFT often gives a metal weak moments that the real one lacks, so this one's may not be real."]}, "run_times": {"this_property": ["Our DFT code, r²SCAN single point with electric field gradients, 2 runs (12 atoms, spin-polarised): 88 s (384 k-points) and 2.1 min (750 k-points) on 16 vCPUs (AMD EPYC).", "Our DFT code, r²SCAN single point (12 atoms, 384 k-points, spin-polarised): 95 s on 16 vCPUs (AMD EPYC).", "Together these used 83 vCPU-minutes."]}}